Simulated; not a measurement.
{"formula": "Sc7P3", "space_group": "P6_3mc", "property": "surface energy and work function", "of": {"face": "(1 0 -1 1)", "terminations": ["Sc, with 2 Sc at 0.16 Å and Sc2P2 at 0.25 Å beneath it as cut", "P, with 2 Sc at 0.29 Å beneath it as cut"]}, "method": {"name": "r²SCAN on a slab", "program": "dft", "known_error": "In our r²SCAN tests on four faces of Fe and Ni, work functions were 0.25 to 1.0 eV too low, and Fe's mean surface energy matched measurement; other magnets' are untested."}, "notes": ["Those differ slightly, which adds to the error of any difference between the runs, and can by itself fail a check.", "The slab was started in the crystal's magnetic order, and no other was tried at the face.", "The surface stress is rough: in our test on one face of a metal, it went from 0.8 to 1.9 N/m with the mesh and the thickness.", "The slab's two sides differ, so its energy and stress are their means, and any pair of numbers is in the order of the terminations.", "The slab is bare and stoichiometric. A learned potential (PET-OMat) chose its cut and starting positions, from which r²SCAN relaxed it, with its middle held. A reconstruction may have been missed, and no other thickness was tried."], "caution": "The crystal's structure or ground state is in some doubt; see the notes after the results.", "values": {"mean_surface_energy_J_per_m2": 1.32, "work_function_eV": [2.99, 3.32], "mean_tensile_surface_stress_averaged_over_directions_N_per_m": 1.0, "outer_atoms_move_out_from_slab_middle_A": [{"Sc": -0.03}, {"P": -0.37}]}, "structure": {"cell": {"a": 8.97, "c": 5.675}, "sites": [["Sc", "2b", "1/3", "2/3", 0], ["Sc", "6c", 0.1237, 0.8763, 0.1715], ["Sc", "6c", 0.4651, 0.5349, 0.4356], ["P", "6c", 0.1915, 0.8085, 0.728]], "relaxed_in": "r²SCAN", "starting_structure": "a calculated one from the Materials Project", "slab": {"atoms": 60, "thickness_A": 13.7, "surface_cell": {"a": 8.97, "b": 10.61, "gamma": 65.0}}}, "ground_state": {"method": "r²SCAN", "program": "dft", "energy_above_hull_meV_per_atom": 9, "magnetic_order": "ferromagnetic", "kind_of_order_is_decided_in_this_method": false}, "notes_on_the_results": {"notes": ["The cut breaks 29.0 Sc–Sc (3.04 to 3.55 Å) and 12.7 Sc–P (2.63 to 3.03 Å) bonds per nm², besides 4.6 Sc–P (3.33 Å) contacts, for the two new faces together.", "Another cut of this face gives 1.35 J/m², as the mean of its two sides.", "The remaining notes are on the crystal's structure and ground state.", "The magnetic order is undecided, since a rougher run with opposed spins, which are slight within the atomic spheres, ended near or below parallel spins and wasn't followed up. DFT often gives a metal weak moments that the real one lacks, so this one's may not be real."]}, "run_times": {"this_property": ["The learned potential PET-OMat, first guess at the structure, which DFT may not use (20 atoms): 11 s on 4 vCPUs (AMD EPYC).", "The learned potential PET-OMat, screening and relaxations of candidate slabs, 4 runs: from 60 s (at most 152 atoms, 2 faces) to 2.4 min (at most 96 atoms, 9 faces) on 16 vCPUs (Intel Xeon), summing to 5.8 min.", "r²SCAN relaxation in a fixed cell, 4 runs (spin-polarised, cell with vacuum): from 2.2 min (40 atoms, 25 k-points, 6 steps) to 30 min (60 atoms, 25 k-points, 7 steps) on 16 vCPUs (AMD EPYC), summing to 54 min.", "r²SCAN single point, 6 runs (spin-polarised): from 63 s (20 atoms, 588 k-points) to 6.5 min (40 atoms, 70 k-points, cell with vacuum) on 16 vCPUs (AMD EPYC), summing to 24 min.", "r²SCAN single point (80 atoms, 28 k-points, spin-polarised, cell with vacuum): 8.6 min on 32 vCPUs (AMD EPYC).", "r²SCAN relaxation in a fixed cell (80 atoms, 15 k-points, spin-polarised, cell with vacuum, 6 steps): 3.2 h on 16 vCPUs (AMD EPYC).", "r²SCAN single point, 2 runs (60 atoms, 49 k-points, spin-polarised, cell with vacuum): 44 to 77 min each on 16 vCPUs (AMD EPYC).", "Together these used 110 vCPU-hours.", "These runs were for 5 cuts of its faces together."]}}